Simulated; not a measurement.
{"formula": "TmOI", "space_group": "P4/nmm", "property": "relaxed structure and formation energy", "method": {"name": "r²SCAN+rVV10", "program": "our DFT code", "known_error": "On layered crystals in our tests, it missed measured formation enthalpies by 0.08 eV per atom and volumes by 1.9% on average. Its competing phases and elements may have used one too. Put on one zero, their energies agreed within 0.13 meV per atom in nine of ten, but about one magnetic run in fifty ended in another state."}, "notes": ["A learned potential took the relaxation's first steps, and DFT finished it. No distortion of lower symmetry was looked for, except any that an order of spins or orbitals brings, so the crystal may be unstable against one.", "The values with spin–orbit coupling rest on a further run, with no atom moved. All the others leave it out. In our tests on six compounds, our DFT code and VASP differed by 0.01 eV per atom on average in the coupling's effect on the formation energy.", "The hull is built from a list of measured and predicted phases of these elements, in the same method. Most of those were relaxed by a learned potential and then loosely by DFT, which in a few left the potential's cell as it was.", "Tm is calculated as trivalent, with its 4f electrons held in the core, so their moment and levels are left out. Its PAW file is pslibrary's, regenerated with an added f projector that was set by agreement with VASP.", "The gap in r²SCAN+rVV10 is usually too narrow, but the 4f levels that are left out, above all Pr's and Tb's, can really lie inside a wide gap, and make the real one narrower still.", "With spin–orbit coupling a gap in r²SCAN+rVV10 is usually too narrow, so it needn't be nearer the real one than the gap without.", "Its values with spin–orbit coupling are our DFT code's without it, plus the changes that VASP finds in r²SCAN, since our DFT code can't add it with our PAW files that hold 4f electrons in the core."], "caution": "Some of these results are doubtful; see the notes after them.", "values": {"formation_energy_eV_per_atom": -3.088, "energy_above_hull_meV_per_atom": 0, "band_gap_eV": 3.72, "gap_is_direct": false, "least_direct_gap_eV": 4.08, "density_g_per_cm3": 7.63, "volume_Å3_per_atom": 22.62, "magnetic_order_without_4f_moments": "none", "formation_energy_with_spin_orbit_eV_per_atom": -3.07, "band_gap_with_spin_orbit_eV": 3.5, "least_direct_gap_with_spin_orbit_eV": 3.72, "dimensions_of_bonding": 2, "is_polar": false, "nearest_neighbours_Å": {"Tm–O": 2.2, "Tm–I": 3.31}, "neighbours": {"Tm": "4 O at 2.20 Å and 4 I at 3.31 Å [TmO₄I₄ square antiprism; 1 more I at 4.00 Å]", "O": "4 Tm at 2.20 Å", "I": "4 Tm at 3.31 Å"}, "shortest_distances_of_other_pairs_Å": {"Tm–Tm": 3.45}, "lowest_mixture_of_other_formulas": [{"formula": "Tm2O3", "space_group": "Ia-3", "share_of_atoms": 0.556, "formation_energy_eV_per_atom": -4.063, "structure_is_from": "the Materials Project"}, {"formula": "TmI3", "space_group": "R-3", "share_of_atoms": 0.444, "formation_energy_eV_per_atom": -1.591, "structure_is_by_analogy": true}], "energy_above_that_mixture_meV_per_atom": -123}, "measured": ["Measured at an unlisted temperature: a = 3.887 Å and c = 9.166 Å (Kruse et al., Acta Crystallographica 14, 541, 1961; COD 2310429). The relaxed volume is 2.0% smaller. In the measured cell, the relaxed fractional coordinates put every atom within 0.09 Å of its measured place.", "Measured: volume 23.08 Å³/atom (diffraction).", "Measured: volume 23.22 Å³/atom (diffraction)."], "structure": {"origin_choice": 2, "cell": {"a": 3.85, "c": 9.156}, "sites": [["Tm", "2c", 0.25, 0.25, 0.1155], ["O", "2a", 0.75, 0.25, 0], ["I", "2c", 0.25, 0.25, 0.6786]], "relaxed_in": "r²SCAN+rVV10", "before_relaxation": {"source": "a measured one from the Crystallography Open Database", "space_group": "P4/nmm", "origin_choice": 2, "cell": {"a": 3.887, "c": 9.166}, "sites": [["Tm", "2c", 0.25, 0.25, 0.125], ["O", "2a", 0.75, 0.25, 0], ["I", "2c", 0.25, 0.25, 0.68]]}}, "notes_on_the_results": {"notes": ["The strongest bonds, judged by their lengths, form layers, and the shortest contact between those is I–I at 4.26 Å.", "The formation energy is relative to hcp Tm (with weak ferromagnetic 5d moments in r²SCAN+rVV10; another order or stacking of that metal may lie slightly lower), O₂ molecules and solid I₂.", "Learned potentials relaxed some other structures of this formula and put them higher, and DFT didn't calculate them, so one may still be lower.", "Formation energies here have false steps from one lanthanide to the next. In our tests against measurement, and relative to La₂O₃, the sesquioxides in plain r²SCAN are bound too weakly by 0.4 eV for each Pr, 0.25 for Nd and 0.1 for Sm, and too strongly for Tb to Tm. The steps are smaller in alloys. The energy above the hull mostly cancels these steps. These calculations overstate the lanthanides' contraction. In our r²SCAN tests against measured cells, insulators' volumes were typically 2% too large with Pr or Nd and 1 to 2% too small with Dy to Tm, against 0.5% too large with Y, La or Lu.", "No moments survive from a start with parallel spins.", "The band gap is indirect, from a point near k = (0.37, 0, 0) to M. The least direct gap lies at Γ. Here k is in the reciprocal axes of the conventional cell.", "In VASP's r²SCAN, the gap with spin–orbit coupling is 3.53 eV, against 3.76 eV without it. Its band edges weren't searched for again with spin–orbit coupling, so its gap with that may be too wide."]}, "run_times": {"relaxation_and_ground_state": ["Our DFT code, r²SCAN+rVV10 single point (6 atoms, 72 k-points, spin-polarised): 9 s on 4 vCPUs (AMD EPYC).", "Our DFT code, r²SCAN+rVV10 relaxation, 2 runs (6 atoms): 9 s (72 k-points, 7 steps) and 12 s (294 k-points, 4 steps) on 4 vCPUs (AMD EPYC).", "Our DFT code, r²SCAN+rVV10 single point with band energies, 2 runs (6 atoms, 72 k-points): 6 s (bands at 13 k-points) and 8 s (bands at 65 k-points) on 4 vCPUs (AMD EPYC)."]}}